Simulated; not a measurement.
{"formula": "ScAl3N4", "space_group": "Cm", "property": "core-level binding energy in X-ray photoemission", "of": {"line": "Al 2p3/2"}, "method": {"name": "HSE06 without the valence electrons' spin–orbit coupling, with a core electron taken out of one atom in a supercell of 64 atoms, and the valence electrons relaxed (ΔSCF)", "program": "dft", "known_error": "In our tests without moments, this calculation in HSE06 missed 25 measured lines of B to Ti by 0.45 eV on average, mostly on the low side."}, "notes": ["The hole leaves the supercell charged. The DFT code adds 0.47 eV for its periodic images, with the electrons' permittivity of 4.7 to 4.9 that it gives in r²SCAN.", "Counted from the valence band's top, an energy tells as much of that top as of the atom's charge, and a spectrum that is counted from the Fermi level would lie higher.", "The sites of Al are numbered as the structure lists them, and a value without a site is the mean over its atoms.", "The energies are the calculation's own, with no measured line to set their scale. In the supercell, the DFT code's search for a lower state of the electrons was off. Satellites, vibrations and surfaces are left out.", "The remaining notes are on the crystal's structure and ground state.", "The gap in r²SCAN is typically 20 to 30% too narrow, by our tests."], "values": {"binding_energy_from_the_valence_band_top_eV": 70.81, "binding_energy_from_the_valence_band_top_by_site_eV": {"Al1": 70.89, "Al2": 70.68, "Al3": 70.86}, "counted_from": "the valence band's top"}, "structure": {"cell": {"a": 11.564, "b": 3.205, "c": 5.596, "beta": 118.94}, "sites": [["Sc", "2a", 0, 0, 0], ["Al", "2a", 0.2402, 0, 0.8994], ["Al", "2a", 0.4946, 0, 0.4882], ["Al", "2a", 0.7479, 0, 0.4151], ["N", "2a", 0.052, 0, 0.6956], ["N", "2a", 0.3007, 0, 0.2941], ["N", "2a", 0.5628, 0, 0.2479], ["N", "2a", 0.7946, 0, 0.7943]], "relaxed_in": "r²SCAN", "starting_structure": "an ordered model of a disordered alloy, made by putting other elements into a structure from the Materials Project or the Crystallography Open Database and relaxing it with the learned potential PET-OMat"}, "ground_state": {"method": "r²SCAN", "program": "dft", "energy_above_hull_meV_per_atom": 157, "magnetic_order": "none"}, "notes_on_the_results": {"notes": ["The same calculation in plain r²SCAN gives a mean of 73.02 eV. Part of that difference is the core's own, and alike in all of the element's crystals."]}, "run_times": {"this_property": ["HSE06 single point (8 atoms, 64 k-points): 10 s on 16 vCPUs (AMD EPYC).", "r²SCAN DFPT permittivity and Born charges with their ground state (8 atoms, 96 k-points, further k-points of its own for the field's response): 9 s on 16 vCPUs (AMD EPYC).", "pydefect, image-charge correction: 2 s on 4 vCPUs (Intel Xeon).", "HSE06 ΔSCF core-level binding energy from a ground state and a spin-polarised core-hole run, 3 runs (64 atoms, 8 k-points): 10 to 14 min each on 16 vCPUs (AMD EPYC), summing to 35 min.", "r²SCAN single point (8 atoms, 64 k-points): 5 s on 4 vCPUs (AMD EPYC).", "r²SCAN ΔSCF core-level binding energy from a ground state and a spin-polarised core-hole run, 3 runs (64 atoms, 8 k-points): 32 to 34 s each on 16 vCPUs (AMD EPYC), summing to 99 s.", "Together these used 9.8 vCPU-hours."]}}